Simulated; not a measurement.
{"material": "amorphous Si oxynitride with 32% N", "nominal_atomic_percent": {"N": 20.25, "O": 43.04, "Si": 36.71}, "how_its_cells_were_made": "The learned potential PET-MAD-S 1.6 cooled 6 melts of about 98 atoms (starting temperature 3900 to 4200 K) at 86 to 92 K/ps, with its pressure corrected to DFT's, to 45% of their starting temperature, and then to 300 K in a few ps. VASP, in r²SCAN+rVV10 without spin, then relaxed each glass's atoms and volume at 0 K. Springs kept the hot anions from pairing. So fast a quench leaves more disorder than a real glass has, and the composition may really crystallise or unmix.", "cell": "Number 1 of 6. One cell's values scatter about the glass's.", "atoms_in_the_cell": {"N": 20, "O": 42, "Si": 36}, "structure": {"method": "A learned potential's quench, last relaxed in r²SCAN+rVV10 by our DFT code.", "cubic_cell_side_angstrom": 10.771, "positions_angstrom": {"N": [[7.04, 6.25, 0.65], [6.35, 2.22, 10.55], [4.62, 8.41, 8.11], [10.47, 4.22, 6.87], [5.6, 10.61, 9.38], [4.87, 0.09, 3.83], [5.39, 5.14, 3.02], [10.7, 4.65, 9.73], [5.82, 2.42, 2.57], [2.66, 4.69, 10.47], [4.39, 0.77, 6.88], [8.69, 3.42, 9.25], [6.27, 9.99, 6.51], [6.57, 6.81, 7.16], [0.26, 1.71, 5.16], [7.9, 0.32, 2.73], [1.11, 2.63, 0.48], [0.33, 7.13, 6.1], [6.73, 1.83, 7.9], [10.2, 10.58, 1.81]], "O": [[6.74, 4.1, 6.71], [3.71, 2.39, 0.87], [1.73, 0.51, 7.15], [2.05, 6.93, 10.08], [3.25, 8.73, 3.51], [2.77, 4.3, 2.36], [0.01, 1.86, 9.24], [6.3, 7.63, 2.54], [5.09, 7.93, 5.32], [7.17, 3.79, 4.4], [3.44, 9.03, 10.36], [1.58, 5.79, 7.95], [2.03, 4.88, 5.59], [0.37, 9.56, 6.01], [2.71, 8.22, 6.06], [3.3, 6.33, 4.13], [2.87, 2.96, 6.94], [6.27, 4.62, 9.01], [1.35, 8.71, 8.44], [1.36, 10.75, 10.47], [8.13, 5.61, 2.93], [8.38, 8.62, 1.53], [2.34, 0.06, 4.72], [4.72, 6.4, 9.93], [5.66, 0.18, 1.27], [5.26, 4.36, 0.59], [8.93, 6.02, 8.08], [4.35, 5.13, 6.98], [6.32, 1.64, 5.26], [8.74, 8.25, 6.47], [2.82, 1.63, 9.12], [8.5, 5.94, 5.43], [4.38, 3.58, 4.83], [3.61, 6.62, 1.54], [9.54, 8.83, 3.98], [2.28, 10.63, 2.14], [9.32, 2.39, 0.88], [1.03, 8.67, 0.64], [8.7, 2.4, 6.19], [6.05, 8.62, 10.72], [8.07, 0.25, 0.02], [9.78, 3.95, 4.32]], "Si": [[2.99, 1.46, 7.51], [10.22, 3.01, 10.35], [5.63, 8.35, 6.83], [0.99, 10.21, 1.22], [9.61, 4.56, 8.37], [3.42, 4.15, 6.03], [3.72, 5.56, 2.78], [2.49, 3.47, 0.93], [5.8, 0.36, 7.81], [1.42, 5.35, 9.5], [6.14, 0.71, 2.75], [1.35, 8.35, 6.86], [3.37, 6.19, 0.02], [7.14, 2.53, 6.38], [1.43, 1.53, 9.96], [8.21, 6.74, 6.81], [6.67, 6.04, 2.38], [5.89, 5.27, 7.4], [10.01, 8.36, 5.47], [10.12, 2.97, 5.64], [1.91, 8.65, 10.01], [1.09, 0.46, 5.67], [8.91, 0.89, 1.31], [5.67, 3.63, 3.78], [5.28, 2.78, 0.97], [4.89, 9.04, 9.57], [6.47, 0.5, 10.65], [7.11, 2.89, 9.18], [3.6, 7.78, 4.76], [5.33, 0.31, 5.49], [3.2, 10.34, 3.46], [8.44, 4.81, 4.28], [0.83, 5.46, 6.52], [6.97, 7.95, 1.05], [8.97, 9.66, 2.66], [5.95, 5.47, 10.43]]}}, "density": {"method": "The volume that VASP's r²SCAN+rVV10 gave after the learned potential's quench.", "known_error": "It was 4% from the measured density (root mean square) in 45 oxide glasses and dense films.", "g_per_cm3": 2.61}, "thermal_conductivity": {"method": "Calculated by the harmonic theory of Allen and Feldman, in r²SCAN+rVV10 without spin, by our plane-wave PAW DFT code. That relaxed the cell's atoms again at its volume, to 0.003 eV/Å, and found its force constants by perturbation theory, at 500 eV and Γ. They were interpolated to 4×4×4 wavevectors, with the long-ranged forces of the Born charges. A mode's diffusivity sums its couplings to the others by the heat flux, and we gave that sum's delta function a Gaussian's standard deviation of 1.7 meV, which is four spacings of the lower half of the modes. The modes have Bose–Einstein statistics, and the structure is frozen at every temperature. Anharmonicity, the long free paths of sound waves, any electrons' heat and a film's interfaces are left out.", "known_error": "It usually reads low, and it failed its check on films. For about 55 bulk oxide glasses at room temperature, it gave a median 0.8 of the measured value, and 0.65 to 1.1 for eight in ten. About a quarter of those were measured as diffusivities, which we multiplied by our own heat capacities. For 19 oxide and nitride films the median was 0.8 too, but that range was 0.5 to 1.6, and it predicted the changes between one laboratory's films no better than assuming none. In–Zn and In–Ga–Zn oxides read 0.45 to 0.75, and no oxide of Hf or Zr could be checked. Other temperatures are nearly unchecked, and the cold values can be much lower still, as Si₃N₄'s was at 100 K.", "at_300_k_w_per_m_k": 1.11, "along_x_y_and_z_at_300_k_w_per_m_k": [1.08, 1.07, 1.17], "by_temperature_w_per_m_k": {"100 K": 0.45, "150 K": 0.692, "200 K": 0.871, "250 K": 1.0, "300 K": 1.11, "400 K": 1.24, "500 K": 1.33, "600 K": 1.38}}, "dielectric_response": {"method": "Perturbation theory in r²SCAN+rVV10 by our DFT code, on a shifted 2×2×2 mesh, with the ions' part from the harmonic modes at Γ. One soft mode can dominate that part in a cell.", "known_error": "These weren't themselves checked against measurements. In 356 oxide cells both constants were a median 2% above those of a method in VASP, whose static constant erred by about 25% against measured oxides. That one was 1.6 to 1.8 times too high for five of nine films with much La or Zr, and only 0.4 to 0.6 of the four highest measured constants, those of Nb₂O₅, SrTa₂O₆, LaLuO₃ and a bismuth borate.", "electronic_dielectric_constant": 2.78, "static_dielectric_constant": 5.87, "mean_born_charges_e": {"N": -2.09, "O": -1.79, "Si": 3.25}}, "run_times": ["r²SCAN+rVV10 relaxation, perturbation theory with a field and Allen–Feldman sums in our DFT code (98 atoms): 307 s on 16 vCPUs (AMD EPYC)."]}